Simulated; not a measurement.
{"reaction": "[AsO₂(OH)₂]⁻ + C₆H₆O₂ ⇌ [As(C₆H₄O₂)(OH)₄]⁻", "what": "Exchange of hydroxide, oxide or water for C₆H₆O₂, to give As(V) with 1 × catecholate, at a net charge of −1", "ligand": {"name": "catecholate", "as_a_neutral_molecule": "C₆H₆O₂", "SMILES_without_its_movable_protons,_and_with_its_donors_numbered": "[O-:1]c1ccccc1[O-:2]"}, "about": "An equilibrium in water at 25 °C and infinite dilution, of the sort that decides what wet etches, cleans and polishes dissolve and keep in solution. A complex here has one central atom, and is given in its lowest form found, with whatever number of bound waters that has. Ions and ligands are crossed to fill series, so many of these species would really precipitate, polymerise or react further, or form too slowly to be seen, and none of that is considered.", "series": ["Exchange of hydroxide, oxide or water for C₆H₆O₂, to give M(V) with 1 × catecholate, at a net charge of −1", "Exchange of hydroxide, oxide or water for L, with a charge of 0, to give As(V) with 1 × L, at a net charge of −1", "Exchange of hydroxide, oxide or water for C₆H₆O₂, to give As(V) with n × catecholate, at a net charge of −1", "Exchange of hydroxide, oxide or water for C₆H₆O₂, to give As(V) with 1 × catecholate, at a net charge of q"], "method": {"solvent": "There are two models of the water, both inside a continuum. The fuller one gives each solute 12 explicit outer waters, beyond any that are bound to its centre. The other has no outer waters. The continuum has no hydrogen bonds, and hydrates small or highly charged ions too weakly, so without outer waters a reaction that neutralises charge is often too favourable by many powers of ten.", "structures": "The learned potential OrbMol-v2, with a cheap continuum and corrections from DFT, searched the number of bound waters, the donors, the protons' places, the shape and the conformation. The lowest forms were then relaxed in B3LYP-D4 by PySCF, in C-PCM water with SMD's radii, with def2-SVP on H to F, def2-TZVP on heavier atoms (less the main groups' f functions), and diffuse functions on N, chalcogens and halogens. They were ranked by their free energy in ωB97M-V, the main method, less 8 kJ/mol for each bound water, which is our estimate of its gain from outer waters. The lowest was given outer waters, as were any close second and any likely form with one or two more bound waters, which may last only among outer ones. The lowest of those was then taken, by that method and the potential's vibrations, or by DFT's own where those were in doubt. It's used in every method. The model with no outer waters uses the form from which that cluster was begun, which needn't be its own lowest. Except under its clusters, a species is described below as it is with no outer waters.", "outer_waters": "The learned potential searched about 250 arrangements of the outer waters on that form, and B3LYP-D4 relaxed the whole of the likeliest cluster in which the solute keeps its protons and ligands. Its vibrations are from one-sided differences of DFT's forces, less the potential's estimate of their anharmonic error. A solute X has the chemical potential of X(H₂O)₁₂, less that of (H₂O)₁₂ at a twelfth of the liquid's concentration. One minimum so stands for the liquid's many arrangements. Bound waters may come off as it relaxes, which leaves more than 12 outer ones, and those further ones are subtracted at water's own chemical potential. The solute's conformation isn't searched again among the waters, so it may keep an inner hydrogen bond that they would really open. A free ligand, or an ion with only water's ligands, usually has the mean of two or three independent searches. Any CCSD(T) value with outer waters is ωB97M-V's, plus what CCSD(T) changes in the reaction without them, in which each proton is for this counted as H₃O⁺ less H₂O. There is none if a species has another form among the waters.", "free_energies": "All methods share the terms for nuclear motion: a rigid rotor with B3LYP-D4's unscaled harmonic vibrations, from differences of its forces, with Grimme's free-rotor entropy for modes under about 100 cm⁻¹. Small imaginary wavenumbers, which waters' nearly free turns often give, count as real. The terms include the spin's multiplicity and the symmetry number, which for a complex and its clusters is that of its donors on the nearest ideal polyhedron, halved if it's chiral and its ligand isn't. A linear complex has the whole molecule's, if that is larger. Other forms, conformers and orbital degeneracy aren't counted. Solutes are at 1 mol/L, and water is the pure liquid.", "energies": "Final energies are single points by PySCF, in the def2-TZVPD basis with density fitting, in SMD's continuum of water at 25 °C, with SMD18's radii for Br and I and at least 2 Å for each metal. Elements past Kr have def2's scalar-relativistic core potentials, and there is no other relativity, no spin–orbit coupling and no counterpoise correction. The second continuum is C-PCM, with 1.2 times the van der Waals radii (1.32 Å for H, and at least 2.4 Å for metals) and no surface tensions. The values in a vacuum are on the same structures. There most ions with two or more negative charges don't bind their last electrons, which only the basis holds in. CCSD(T) is a composite estimate of its basis limit in a vacuum, with ωB97M-V's solvation energy added: Hartree–Fock in quadruple zeta, MP2's correlation extrapolated from triple and quadruple zeta (both by PySCF), and Psi4's DLPNO-CCSD(T) less its local MP2 in triple zeta, with its normal cut-offs, but for a tight one on pairs and looser ones on triples. The bases are jun-cc-pV(n+d)Z for H, B to F and Al to Cl, cc-pwCVnZ for the d block, and aug-cc-pwCVnZ less its highest diffuse shell for the heavier p block, with core potentials from Cu on. The d block's outer cores and the heavier p block's d shells are correlated, and other cores are frozen. On 14 small reactions of ours, the local approximation was 0.014 eV (0.6% of their mean size) from canonical CCSD(T) on average, and at most 0.04 eV (3%), and bound every complex a little too weakly.", "water": "With outer waters, a water molecule's chemical potential is the step from (H₂O)₁₂ to (H₂O)₁₃, by the means of about 16 searches of each. Without them, it's that of one molecule in the continuum, at 55.34 mol/L.", "properties": "Charges, spins and Wiberg's bond orders are of ωB97M-V's orbitals in SMD, in intrinsic atomic orbitals that are built on the free atoms' Hartree–Fock orbitals. The frontier levels are that calculation's too, where the lowest empty one is often a diffuse state, and the dipole is about the centre of mass.", "tests": "Of 464 species that were searched again with twice the starts, 13 came out over 14 kJ/mol lower with outer waters, which is 2.5 powers of ten in a constant, and 13 as much higher. The largest fall was 25 kJ/mol. Of 925 searches of outer waters on ions that had several, 1 ended over 25 kJ/mol above their middle one, or the lower of two. Such a stray is left out, but wouldn't be noticed in a complex with a ligand, which nearly always has only one. In 189 reactions with no outer waters, ωB97M-V/def2-QZVPPD was 2.9 kJ/mol from the main method on average (4.2% of their free energies' mean size). In 189 reactions with no outer waters, ωB97M-V by Psi4 was 0.9 kJ/mol from the main method on average (1.3% of their free energies' mean size).", "runs": "The runs below include those on rival forms, whose warnings needn't apply to the forms that are used."}, "results": [{"model": "with 12 outer waters", "equation": "[AsO₂(OH)₂]⁻ + C₆H₆O₂ ⇌ [As(C₆H₄O₂)(OH)₄]⁻", "known_error": "We found too few measured constants of this sort to check it. As a rough guide, this is the check of our binding constants. Against 553 binding constants that were measured, or follow from measured constants, ωB97M-V's values with 12 outer waters were 2.5 powers of ten off on average (50% of their mean size), with a mean error of +1.8.", "scatter": "Independent searches of one solute's outer waters scatter by about 6 kJ/mol, which here is a standard deviation of about 1.3 in the value.", "log₁₀ K of exchange": {"ωB97M-V": -3.0, "PBE0-D3(BJ)": -5.3, "r²SCAN-D4": -3.1, "CCSD(T)": -8.2}, "agreement": "The 4 methods agree in sign, and span 5.2, or 173% of ωB97M-V's value. They share the structures and the model of the water, whose errors aren't in that spread."}, {"model": "with no outer waters", "equation": "[AsO₂(OH)₂]⁻ + C₆H₆O₂ ⇌ [As(C₆H₄O₂)(OH)₄]⁻", "known_error": "We found too few measured constants of this sort to check it. As a rough guide, this is the check of our binding constants. Against 553 binding constants that were measured, or follow from measured constants, ωB97M-V's values with no outer waters were 9.3 powers of ten off on average (185% of their mean size), with a mean error of +9.3.", "log₁₀ K of exchange": {"ωB97M-V": -0.1, "PBE0-D3(BJ)": -0.8, "r²SCAN-D4": 1.8, "LC-ωPBE-D3(BJ)": -0.6, "CCSD(T)": -5.3}, "agreement": "The 5 methods differ in sign, and span 7.1. They share the structures and the model of the water, whose errors aren't in that spread.", "in_another_continuum": {"ωB97M-V in C-PCM": 3.3}}], "free_energy's_parts_kJ_per_mol": {"ωB97M-V energy in a vacuum": -151.9, "ωB97M-V SMD solvation": 94.3, "B3LYP-D4 nuclear motion, with spin and symmetry": 58.1, "total with no outer waters": 0.4, "ωB97M-V change to the model with outer waters": 16.9, "total with 12 outer waters": 17.3}, "species": [{"species": "[AsO₂(OH)₂]⁻", "spin": "singlet", "coordination_number": 4, "shape": "tetrahedral", "bonds_to_the_centre": [{"donor": "O", "B3LYP-D4_lengths_Å": [1.654, 1.66], "ωB97M-V_bond_orders": [1.12, 1.11]}, {"donor": "OH", "B3LYP-D4_lengths_Å": [1.787, 1.787], "ωB97M-V_bond_orders": [0.69, 0.69]}], "ωB97M-V_charges_e": {"As": 2.11, "OH, on average": -0.45, "O, on average": -1.1}, "most_positive_proton": {"on": "O", "ωB97M-V_charge_e": 0.419, "B3LYP-D4_bond_length_Å": 0.973}, "ωB97M-V_levels_eV": {"highest filled": -10.244, "lowest empty": 0.754}, "ωB97M-V_dipole_D": 7.17, "ωB97M-V_SMD_solvation_energy_kJ_per_mol": -327.8, "CCSD_T1_diagnostic": 0.016, "B3LYP-D4_zero_point_energy_kJ_per_mol": 85.8, "symmetry_number": 2, "searched": {"relaxations by the learned potential": 264, "constitutions ranked by DFT": 10, "forms that DFT began to relax": 4}, "its_clusters_with_outer_waters": [{"hydrogen_bonds_given_to_the_outer_waters": 2, "hydrogen_bonds_taken_from_them": 6, "ωB97M-V_charge_on_them_e": -0.26, "B3LYP-D4_bonds_to_the_centre_Å": {"O": [1.666, 1.681], "OH": [1.752, 1.754]}, "ωB97M-V_chemical_potential_less_that_with_no_outer_waters_kJ_per_mol": -14.2}, {"hydrogen_bonds_given_to_the_outer_waters": 2, "hydrogen_bonds_taken_from_them": 8, "ωB97M-V_charge_on_them_e": -0.33, "B3LYP-D4_bonds_to_the_centre_Å": {"O": [1.673, 1.679], "OH": [1.744, 1.756]}, "ωB97M-V_chemical_potential_less_that_with_no_outer_waters_kJ_per_mol": -25.2}, {"hydrogen_bonds_given_to_the_outer_waters": 2, "hydrogen_bonds_taken_from_them": 7, "ωB97M-V_charge_on_them_e": -0.28, "B3LYP-D4_bonds_to_the_centre_Å": {"O": [1.665, 1.678], "OH": [1.757, 1.757]}, "ωB97M-V_chemical_potential_less_that_with_no_outer_waters_kJ_per_mol": -21.3}]}, {"species": "C₆H₆O₂", "spin": "singlet", "the_ligands'_movable_protons_are_on": {"phenolic O": 2}, "most_positive_proton": {"on": "O", "ωB97M-V_charge_e": 0.426, "B3LYP-D4_bond_length_Å": 0.97}, "ωB97M-V_most_negative_donor's_charge_e": -0.57, "ωB97M-V_levels_eV": {"highest filled": -8.312, "lowest empty": 1.026}, "ωB97M-V_dipole_D": 3.54, "ωB97M-V_SMD_solvation_energy_kJ_per_mol": -33.1, "CCSD_T1_diagnostic": 0.0114, "B3LYP-D4_zero_point_energy_kJ_per_mol": 284.4, "symmetry_number": 1, "searched": {"relaxations by the learned potential": 132, "constitutions ranked by DFT": 1, "forms that DFT began to relax": 2}, "its_clusters_with_outer_waters": [{"hydrogen_bonds_given_to_the_outer_waters": 2, "hydrogen_bonds_taken_from_them": 3, "ωB97M-V_charge_on_them_e": 0.05, "ωB97M-V_chemical_potential_less_that_with_no_outer_waters_kJ_per_mol": 5.6}, {"hydrogen_bonds_given_to_the_outer_waters": 2, "hydrogen_bonds_taken_from_them": 3, "ωB97M-V_charge_on_them_e": 0.03, "ωB97M-V_chemical_potential_less_that_with_no_outer_waters_kJ_per_mol": 10.7}, {"hydrogen_bonds_given_to_the_outer_waters": 2, "hydrogen_bonds_taken_from_them": 3, "ωB97M-V_charge_on_them_e": 0.04, "ωB97M-V_chemical_potential_less_that_with_no_outer_waters_kJ_per_mol": 4.7}]}, {"species": "[As(C₆H₄O₂)(OH)₄]⁻", "spin": "singlet", "coordination_number": 6, "shape": "octahedral", "opposite_each_other": ["OH and OH", "OH and phenolic O of C₆H₄O₂", "OH and phenolic O of C₆H₄O₂"], "bonds_to_the_centre": [{"donor": "phenolic O of C₆H₄O₂", "B3LYP-D4_lengths_Å": [1.901, 1.917], "ωB97M-V_bond_orders": [0.53, 0.52]}, {"donor": "OH", "B3LYP-D4_lengths_Å": [1.817, 1.828, 1.84, 1.844], "ωB97M-V_bond_orders": [0.65, 0.64, 0.62, 0.62]}], "ωB97M-V_charges_e": {"As": 2.07, "C₆H₄O₂": -1.12, "OH, on average": -0.49}, "most_positive_proton": {"on": "O", "ωB97M-V_charge_e": 0.402, "B3LYP-D4_bond_length_Å": 0.97}, "ωB97M-V_levels_eV": {"highest filled": -7.838, "lowest empty": 0.714}, "ωB97M-V_dipole_D": 4.02, "ωB97M-V_SMD_solvation_energy_kJ_per_mol": -266.5, "CCSD_T1_diagnostic": 0.0137, "B3LYP-D4_zero_point_energy_kJ_per_mol": 376.1, "symmetry_number": 2, "searched": {"relaxations by the learned potential": 176, "constitutions ranked by DFT": 16, "forms that DFT began to relax": 9}, "other_forms": [{"form": "[AsO₂(C₆H₅O₂)(OH)]⁻", "spin": "singlet", "shape": "tetrahedral", "donors": {"phenolic O of C₆H₅O₂": 1, "O": 2, "OH": 1}, "the_ligands'_movable_protons_are_on": {"phenolic O": 1}, "free_energy_above_it_with_no_outer_waters_kJ_per_mol": {"ωB97M-V": 13.8, "PBE0-D3(BJ)": 8.3, "r²SCAN-D4": 22.5, "LC-ωPBE-D3(BJ)": 10.9}}, {"form": "[AsO₂(C₆H₄O₂)]⁻", "spin": "singlet", "shape": "tetrahedral", "donors": {"phenolic O of C₆H₄O₂": 2, "O": 2}, "free_energy_above_it_with_no_outer_waters_kJ_per_mol": {"ωB97M-V": 13.2, "PBE0-D3(BJ)": 8.9, "r²SCAN-D4": 22.4, "LC-ωPBE-D3(BJ)": 9.5}}], "B3LYP-D4_harmonic_wavenumbers_cm⁻¹": "50 124 178 179 221 253 259 263 269 281 305 307 325 339 345 353 370 468 521 549 580 581 584 591 613 640 650 756 759 820 872 878 949 980 992 992 1008 1034 1038 1109 1146 1228 1281 1291 1380 1485 1514 1636 1643 3175 3184 3193 3198 3777 3781 3787 3788", "B3LYP-D4_atoms_Å": "As 0.000 0.000 0.000; O 1.171 -1.079 1.040; C 2.103 -1.695 0.281; C 3.059 -2.577 0.783; C 3.985 -3.158 -0.099; C 3.949 -2.858 -1.464; C 2.986 -1.971 -1.972; C 2.067 -1.392 -1.099; O 1.103 -0.523 -1.478; H 3.076 -2.802 1.852; H 4.737 -3.849 0.291; H 4.672 -3.313 -2.145; H 2.946 -1.727 -3.036; O -0.853 0.508 1.522; O -1.050 -1.503 -0.190; O 1.043 1.495 0.249; O -1.106 0.859 -1.175; H -0.828 1.787 -1.228; H -1.562 -0.132 1.686; H -1.736 -1.312 -0.849; H 1.711 1.512 -0.455", "its_clusters_with_outer_waters": [{"hydrogen_bonds_given_to_the_outer_waters": 4, "hydrogen_bonds_taken_from_them": 7, "ωB97M-V_charge_on_them_e": -0.22, "B3LYP-D4_bonds_to_the_centre_Å": {"phenolic O of C₆H₄O₂": [1.916, 1.916], "OH": [1.813, 1.827, 1.83, 1.835]}, "ωB97M-V_chemical_potential_less_that_with_no_outer_waters_kJ_per_mol": 3.6}], "the_first_cluster's_B3LYP-D4_atoms_Å": "As 0.000 0.000 0.000; O 1.402 -0.924 0.922; C 2.499 -1.074 0.146; C 3.673 -1.696 0.569; C 4.753 -1.798 -0.321; C 4.655 -1.284 -1.617; C 3.475 -0.656 -2.046; C 2.403 -0.552 -1.162; O 1.223 0.035 -1.474; H 3.734 -2.095 1.584; H 5.675 -2.286 0.007; H 5.499 -1.368 -2.306; H 3.383 -0.250 -3.055; O -1.000 -0.080 1.510; O -0.629 -1.623 -0.566; O 0.696 1.568 0.629; O -1.252 0.843 -1.043; H -1.349 1.802 -0.812; H -1.677 -0.783 1.429; H -0.597 -1.704 -1.551; H 0.853 2.231 -0.086; O -4.378 4.021 -1.003; H -4.684 3.315 -0.384; H -4.668 3.727 -1.880; O 1.859 -0.255 3.607; H 1.567 0.682 3.594; H 1.704 -0.547 2.683; O 0.884 3.619 -1.236; H -0.071 3.725 -1.032; H 0.911 3.127 -2.088; O -1.732 3.471 -0.357; H -2.624 3.720 -0.692; H -1.889 3.179 0.575; O -1.424 0.633 -3.730; H -2.323 0.848 -4.018; H -1.421 0.740 -2.744; O -2.924 -2.161 0.797; H -3.461 -1.497 0.316; H -2.116 -2.206 0.234; O -0.612 -1.967 -3.308; H -0.963 -1.093 -3.603; H -1.290 -2.610 -3.561; O -2.351 2.300 2.066; H -1.879 1.452 1.893; H -3.271 2.143 1.764; O -4.843 1.975 0.783; H -4.573 1.205 0.218; H -5.694 1.734 1.178; O -3.834 -0.003 -0.759; H -4.205 -0.135 -1.643; H -2.891 0.274 -0.900; O 0.921 2.382 3.197; H 0.821 2.137 2.242; H 1.640 3.031 3.214; O 1.087 1.933 -3.456; H 1.225 1.228 -2.783; H 0.203 1.708 -3.808"}], "run_times": ["a search by a learned potential (OrbMol-v2, with a cheap continuum), with single points by B3LYP-D4 in C-PCM water in PySCF, 3 runs (3 to 14 atoms): 18 to 140 s each on 8 vCPUs (AMD EPYC, Intel Xeon).", "relaxation of the likeliest forms by B3LYP-D4 in C-PCM water, in PySCF, 2 runs (13 to 24 atoms): 96 to 651 s each on 8 vCPUs (AMD EPYC, Intel Xeon).", "a search by a learned potential (OrbMol-v2, with a cheap continuum), with single points and forces by B3LYP-D4 in C-PCM water in PySCF, 2 runs (13 to 24 atoms): 88 to 561 s each on 8 vCPUs (AMD EPYC).", "relaxation of the likeliest forms by B3LYP-D4 in C-PCM water, in PySCF, 2 runs (3 to 14 atoms): 17 to 51 s each on 4 vCPUs (AMD EPYC).", "vibrations by B3LYP-D4 in C-PCM water, in PySCF, 3 runs (3 to 14 atoms): 5 to 352 s each on 4 vCPUs (AMD EPYC).", "def2-TZVPD single points in PySCF, in four functionals in SMD water, and in ωB97M-V also in C-PCM and a vacuum, 8 runs (3 to 21 atoms): 11 to 648 s each on 4 vCPUs (AMD EPYC).", "a search for forms with more bound waters by a learned potential (OrbMol-v2, with a cheap continuum), with single points by B3LYP-D4 in C-PCM water in PySCF (13 atoms): 39 s on 8 vCPUs (AMD EPYC).", "a search of outer waters by a learned potential (OrbMol-v2, with a cheap continuum), 7 runs (43 to 57 atoms): 589 to 1,308 s each on 32 vCPUs (AMD EPYC, Intel Xeon).", "relaxation with outer waters by B3LYP-D4 in C-PCM water, in PySCF, 7 runs (43 to 57 atoms): 324 to 1,207 s each on 16 vCPUs (AMD EPYC, Intel Xeon).", "vibrations with outer waters by B3LYP-D4 in C-PCM water, in PySCF, 12 runs (43 to 57 atoms): 1,084 to 3,429 s each on 32 vCPUs (AMD EPYC, Intel Xeon).", "def2-TZVPD single points in PySCF, in three functionals in SMD water, 6 runs (43 to 50 atoms): 516 to 996 s each on 16 vCPUs (AMD EPYC, Intel Xeon).", "def2-TZVPD single points in PySCF, in four functionals in SMD water, and in ωB97M-V also in C-PCM and a vacuum (24 atoms): 526 s on 8 vCPUs (AMD EPYC).", "vibrations by B3LYP-D4 in C-PCM water, in PySCF, 3 runs (15 to 21 atoms): 245 to 695 s each on 16 vCPUs (AMD EPYC, Intel Xeon).", "def2-TZVPD single points in PySCF, in three functionals in SMD water (57 atoms): 778 s on 32 vCPUs (AMD EPYC)."]}